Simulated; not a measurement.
{"formula": "Cd4CrPaO8", "space_group": "R3m", "property": "orbital make-up of the electronic states", "method": {"name": "r²SCAN+U (U = 1 eV on Cr), with Löwdin's projections of the states", "program": "our DFT code", "known_error": "In our tests on eleven compounds of Cr to Ni, VASP's U, which acts on other orbitals than our DFT code's, gave the d states 1 to 9 points more of the valence edge, in one made the lowest empty state another band's, and moved the d states' centre up by up to 0.4 eV and the anion's p down by up to 0.6 in the five where those were compared, while another choice of orbitals often changes a share by 10 to 60% of itself."}, "notes": ["Our DFT code projects the states on free atoms' orbitals, made orthogonal by Löwdin's method, and our own script averages over energy, so counts and shares are approximate.", "A shell's centre is the mean energy of the middle 80% of its filled states, over all its element's atoms, and its marks are the means around their 10% and 90% points. Its count includes its share of the bonds, so a formally empty shell has one too.", "What a shell has below the lowest energy that is counted, as in the 2s bands of N, O and F, is left out, so its count can be short.", "In our tests against measurement (in arXiv:1505.05245 and arXiv:2007.11150), r²SCAN put the d states of Zn and Cd 1.6 to 3.2 eV too high.", "Energies are from the valence-band top, and states are counted down to −12 eV, or −17 for Cd 4d. A shell may have gaps between its marks, so its centre is a mean and needn't be a level. Weight in a distant band can pull a mark far out, and the centre too.", "The U lowers the filled states of the shell that it acts on and raises the empty ones, so these figures depend on its size.", "In reality the 5f states of Pa are much changed by spin–orbit coupling and by correlation, which are left out, so their figures are only a rough guide.", "The shares of the highest filled and the lowest empty state are means over any states that are degenerate with them. Those within 0.3 eV can differ, since a flatter band nearby can outweigh that state.", "The d shell of Pa is wide enough to take in part of the neighbours' states, so its weight in the filled states can be too high.", "The remaining notes are on the crystal's structure and ground state.", "Few compounds of Pa have been made, so a missing competing phase is likelier than usual.", "In our tests on oxides, the gap in r²SCAN with a U missed measured ones by 0.5 eV on average, and was about as often too wide as too narrow.", "r²SCAN+U can choose the wrong magnetic order, or give one to a crystal that really has none."], "caution": "Some of these results are doubtful; see the notes after them.", "values": {"filled_shells": {"Cd 4d": {"electrons_per_atom": 9.9, "centre_eV": -6.89, "lower_mark_eV": -7.5, "upper_mark_eV": -5.1}, "Cr 3d": {"electrons_per_atom": 4.0, "centre_eV": -1.89, "lower_mark_eV": -4.5, "upper_mark_eV": -0.1}, "Pa 6d": {"electrons_per_atom": 1.7, "centre_eV": -4.14, "lower_mark_eV": -6.2, "upper_mark_eV": -2.1}, "Pa 5f": {"electrons_per_atom": 1.4, "centre_eV": -3.24, "lower_mark_eV": -4.9, "upper_mark_eV": -1.1}, "O 2p": {"electrons_per_atom": 5.0, "centre_eV": -2.78, "lower_mark_eV": -5.6, "upper_mark_eV": -0.7}}, "shares_within_0.3_eV_of_the_valence_band_top_percent": {"O 2p": 49, "Cr 3d": 40, "Cd 4d": 4, "Pa 5f": 1, "Pa 6d": 1, "the rest": 5}, "shares_within_0.3_eV_of_the_conduction_band_bottom_percent": {"Pa 5f": 33, "O 2p": 13, "Cr 3d": 1, "the rest": 52}, "shares_of_the_highest_filled_state_percent": {"O 2p": 55, "Cr 3d": 35, "Cd 4d": 5, "Pa 5f": 1, "the rest": 4}, "shares_of_the_lowest_empty_state_percent": {"Pa 5f": 27, "O 2p": 9, "Cr 3d": 1, "the rest": 63}}, "structure": {"cell": {"a": 6.411, "c": 16.551}, "sites": [["Cd", "3a", 0, 0, 0], ["Cd", "9b", 0.1611, 0.8389, 0.203], ["Cr", "3a", 0, 0, 0.366], ["Pa", "3a", 0, 0, 0.7313], ["O", "3a", 0, 0, 0.1293], ["O", "3a", 0, 0, 0.6067], ["O", "9b", 0.1574, 0.8426, 0.4428], ["O", "9b", 0.1892, 0.8108, 0.9645]], "relaxed_in": "r²SCAN+U (U = 1 eV on Cr)", "starting_structure": "a calculated one from the Alexandria database"}, "ground_state": {"method": "r²SCAN+U", "program": "our DFT code", "energy_above_hull_meV_per_atom": 225, "magnetic_order": "antiferromagnetic", "kind_of_order_is_decided_in_this_method": false}, "notes_on_the_results": {"notes": ["The rest of the states lies in shells that aren't named, such as most elements' outer s, or in no orbital, as between the atoms. At the conduction-band bottom it is so large that the named shells are a poor description. Most metals' empty p shells aren't projected on, so their neighbours' counts and shares take in part of that weight.", "The remaining notes are on the crystal's structure and ground state.", "The magnetic order is undecided, since the lowest states are too close to rank with confidence.", "The gap depends on the order: in r²SCAN+U and on the same k-points, another state, with a net moment of 3.0 μB per formula unit, has a gap that is 0.15 eV narrower."]}, "run_times": {"this_property": ["Our DFT code, r²SCAN+U single point with density of states (28 atoms, 5×5×5 k-mesh, 10×10×10 k-mesh for the density of states, spin-polarised): 5.0 min on 16 vCPUs (Intel Xeon)."]}}